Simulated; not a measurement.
{"formula": "Pb(OH)Br", "space_group": "Pnma", "property": "electric field gradients and quadrupole couplings", "method": {"name": "r²SCAN", "program": "dft", "known_error": "In our tests on 74 crystals, 83 quadrupole couplings of various elements lay typically 10% from the measured ones, and within 25% four times in five, though small ones can be far off."}, "notes": ["The gradients are for atoms at rest. Vzz is the tensor's principal value of largest size. A coupling is the size of eQVzz/h, for the isotope's tabulated quadrupole moment Q (Stone, IAEA, INDC(NDS)-0833, 2021).", "Spin–orbit coupling is left out, which can move the gradients at and beside Pb. In our tests it moved some heavy elements' by next to nothing, and Bi's in Bi₂Se₃ by over half.", "We haven't compared a gradient at Pb with measurement, so the known error doesn't cover it.", "Our tests had no ²H. Where water or a CH₃, NH₃ or NH₄ group turns, a measured coupling is an average, and can be far smaller.", "The remaining notes are on the crystal's structure and ground state.", "The gap in r²SCAN is typically 20 to 30% too narrow, by our tests.", "With spin–orbit coupling a gap in r²SCAN is usually too narrow, so it needn't be nearer the real one than the gap without."], "caution": "Some of these results are doubtful; see the notes after them.", "structure": {"cell": {"a": 7.447, "b": 4.11, "c": 10.078}, "sites": [["Pb", "4c", 0.1954, 0.25, 0.0822], ["O", "4c", 0.3794, 0.25, 0.4612], ["H", "4c", 0.3018, 0.25, 0.3842], ["Br", "4c", 0.4418, 0.25, 0.8187]], "relaxed_in": "r²SCAN", "starting_structure": "a calculated one from the Materials Project"}, "values": {"sites": {"Pb": {"Vzz_1e21_V_per_m2": 15.0, "asymmetry": 0.83}, "O": {"Vzz_1e21_V_per_m2": 10.4, "asymmetry": 0.05, "isotope": "17O", "quadrupole_coupling_size_MHz": 6.46, "highest_NQR_line_MHz": 1.94}, "H": {"Vzz_1e21_V_per_m2": 4.31, "asymmetry": 0.01, "isotope": "2H", "quadrupole_coupling_size_MHz": 0.298, "highest_NQR_line_MHz": 0.224}, "Br": {"Vzz_1e21_V_per_m2": 4.75, "asymmetry": 0.29, "Vzz_axis": "along c", "isotope": "79Br", "quadrupole_coupling_size_MHz": 35.4, "highest_NQR_line_MHz": 18.0}}}, "ground_state": {"method": "r²SCAN", "program": "dft", "energy_above_hull_meV_per_atom": 0, "magnetic_order": "none"}, "notes_on_the_results": {"notes": ["By Löwdin's projections, Br's p orbital along the axis of Vzz holds 1.80 electrons, and the two across it 1.85 each on average. These counts move charge from anions to cations, so they compare only between sites with like neighbours, and to about 0.03 electron. In our tests an imbalance of under 0.2 electron followed the gradient poorly.", "Where the asymmetry is near 1, Vzz's sign and axis say little."]}, "run_times": {"this_property": ["r²SCAN single point with electric field gradients (16 atoms, 120 k-points): 10 s on 4 vCPUs (AMD EPYC).", "r²SCAN single point (16 atoms, 120 k-points): 15 s on 4 vCPUs (AMD EPYC).", "Together these used 1.7 vCPU-minutes."]}}